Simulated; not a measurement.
{"formula": "Pr2US5", "space_group": "Pnma", "property": "electric field gradients and quadrupole couplings", "method": {"name": "r²SCAN", "program": "our DFT code", "known_error": "In our tests on 74 crystals, none a known magnet or with a U, 83 quadrupole couplings lay typically 10% from the measured ones, but small ones can be far off, and in four salts with nearly degenerate d orbitals Fe's Mössbauer splittings were mostly 1.6 to 3 times too large."}, "notes": ["The gradients are for atoms at rest. Vzz is the tensor's principal value of largest size. A coupling is the size of eQVzz/h, for the isotope's tabulated quadrupole moment Q (Stone, IAEA, INDC(NDS)-0833, 2021). A site's number counts its element's sites in the structure's order.", "Spin–orbit coupling is left out, which can move the gradients at and beside U. In our tests it moved some heavy elements' by next to nothing, and Bi's in Bi₂Se₃ by over half.", "The gradients are those of the magnetic state, whose order, uneven filling of the orbitals or slight distortion can give a site a gradient or an asymmetry that the structure's symmetry forbids. Where it makes a site's atoms differ, the largest is given. An NQR line leaves out the hyperfine field of that order, which would split it.", "Any hyperfine field from the 4f moments of Pr is left out.", "The remaining notes are on the crystal's structure and ground state.", "Pr is calculated as trivalent, with its 4f electrons held in the core, so their moment and levels are left out. Its PAW file is pslibrary's, regenerated with an added f projector that was set by agreement with VASP.", "A partly filled 5f shell has several states in r²SCAN, and a calculation can end in one that is up to 0.1 eV per atom above the lowest, with another gap and another ranking of the magnetic orders.", "The ground state's moments on uranium are the spins alone, without the orbital moments that spin–orbit coupling brings. The real moments on uranium, and their order, may be quite different, or they may vanish.", "r²SCAN puts the filled 5f levels of uranium too high and the empty ones too low, so the real gap may be much wider than r²SCAN's.", "The ground state's band edges weren't searched for again with spin–orbit coupling, so its gap with that may be too wide. The ground state's two gaps alone don't show whether spin–orbit coupling has inverted the bands.", "With spin–orbit coupling a gap in r²SCAN is usually too narrow, unless the bands are inverted, so it needn't be nearer the real one than the gap without.", "The ground state's values with spin–orbit coupling are our DFT code's without it, plus the changes that VASP finds in r²SCAN, since our DFT code can't add it with our PAW files that hold 4f electrons in the core.", "r²SCAN can choose the wrong magnetic order, or give one to a crystal that really has none."], "caution": "The crystal's structure or ground state is in some doubt; see the notes after the results.", "structure": {"cell": {"a": 11.967, "b": 8.201, "c": 7.58}, "sites": [["Pr", "8d", 0.1765, 0.0003, 0.0238], ["U", "4c", 0.0099, 0.25, 0.5713], ["S", "4c", 0.0011, 0.25, 0.9543], ["S", "4c", 0.1859, 0.25, 0.3317], ["S", "4c", 0.2869, 0.25, 0.8051], ["S", "8d", 0.0944, 0.5402, 0.6615]], "relaxed_in": "r²SCAN", "starting_structure": "a calculated one from the Materials Project"}, "values": {"sites": {"Pr": {"Vzz_1e21_V_per_m2": null}, "U": {"Vzz_1e21_V_per_m2": null}, "S1": {"Vzz_1e21_V_per_m2": -2.64, "asymmetry": 0.29, "Vzz_axis": "towards a neighbouring U", "isotope": "33S", "quadrupole_coupling_size_MHz": 4.42, "highest_NQR_line_MHz": 2.24}, "S2": {"Vzz_1e21_V_per_m2": -2.61, "asymmetry": 0.18, "Vzz_axis": "at 24° to its shortest bond (to U)", "isotope": "33S", "quadrupole_coupling_size_MHz": 4.38, "highest_NQR_line_MHz": 2.2}, "S3": {"Vzz_1e21_V_per_m2": 2.59, "asymmetry": 0.48, "Vzz_axis": "along b", "isotope": "33S", "quadrupole_coupling_size_MHz": 4.35, "highest_NQR_line_MHz": 2.26}, "S4": {"Vzz_1e21_V_per_m2": -2.76, "asymmetry": 0.42, "Vzz_axis": "at 13° to its shortest bond (to U)", "isotope": "33S", "quadrupole_coupling_size_MHz": 4.63, "highest_NQR_line_MHz": 2.38}}}, "ground_state": {"method": "r²SCAN", "program": "our DFT code", "energy_above_hull_meV_per_atom": 0, "magnetic_order_without_4f_moments": "ferromagnetic", "kind_of_order_is_decided_in_this_method": false}, "notes_on_the_results": {"notes": ["In 10²¹ V/m², Vzz comes out as +7.17 (asymmetry 0.39) at Pr. That isn't given as a value, since the 4f electrons are frozen as a round shell, which leaves out their own gradient.", "In 10²¹ V/m², Vzz comes out as +13.3 (asymmetry 0.51) at U. That isn't given as a value, since the f shell may be partly filled, and this calculation can't be relied on for which of its orbitals are filled.", "By Löwdin's projections, S1's p orbital along the axis of Vzz holds 1.61 electrons, and the two across it 1.57 each on average; S2's p orbital along the axis of Vzz holds 1.58 electrons, and the two across it 1.57 each on average; S4's p orbital along the axis of Vzz holds 1.54 electrons, and the two across it 1.53 each on average. These counts move charge from anions to cations, so they compare only between sites with like neighbours, and to about 0.03 electron. In our tests an imbalance of under 0.2 electron followed the gradient poorly.", "The remaining notes are on the crystal's structure and ground state.", "The magnetic order is undecided, since the lowest states are too close to rank with confidence.", "The gap depends on the order: in r²SCAN and on the same k-points, another state, with opposed spins and no net moment, has a gap that is 0.10 eV wider."]}, "run_times": {"this_property": ["Our DFT code, r²SCAN single point with electric field gradients (32 atoms, 72 k-points, spin-polarised): 3.1 min on 16 vCPUs (AMD EPYC).", "Our DFT code, r²SCAN single point (32 atoms, 72 k-points, spin-polarised): 2.1 min on 16 vCPUs (AMD EPYC).", "Together these used 83 vCPU-minutes."]}}